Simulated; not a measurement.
{"formula": "NiTi2O2(PO4)2", "space_group": "P2_1/c", "property": "electric field gradients and quadrupole couplings", "method": {"name": "r²SCAN+U (U = 2.4 eV on Ni and 1.4 eV on Ti)", "program": "our DFT code", "known_error": "In our tests on 74 crystals, none a known magnet or with a U, 83 quadrupole couplings lay typically 10% from the measured ones, but small ones can be far off, and in four salts with nearly degenerate d orbitals Fe's Mössbauer splittings were mostly 1.6 to 3 times too large."}, "notes": ["The gradients are for atoms at rest. Vzz is the tensor's principal value of largest size. A coupling is the size of eQVzz/h, for the isotope's tabulated quadrupole moment Q (Stone, IAEA, INDC(NDS)-0833, 2021). A site's number counts its element's sites in the structure's order.", "The gradient at Ni is less sure than the known error says. In our repeats of gradients over 0.3 × 10²¹ V/m² that passed our other checks, our DFT code's and VASP's sizes differed by over a quarter at 17 of 48 sites of Ni and 12 of 44 of Ir, against 4% of all others.", "The gradients are those of the magnetic state, whose order, uneven filling of the orbitals or slight distortion can give a site a gradient or an asymmetry that the structure's symmetry forbids. Where it makes a site's atoms differ, the largest is given. An NQR line leaves out the hyperfine field of that order, which would split it.", "The remaining notes are on the crystal's structure and ground state.", "In our tests on oxides of divalent Mn or Ni, the gap in r²SCAN with a U was mostly too narrow, by up to 1.8 eV.", "r²SCAN+U can choose the wrong magnetic order, or give one to a crystal that really has none."], "caution": "Some of these results are doubtful; see the notes after them.", "structure": {"cell": {"a": 7.355, "b": 7.354, "c": 7.298, "beta": 119.21}, "sites": [["Ni", "2a", 0, 0, 0], ["Ti", "4e", 0.2642, 0.2229, 0.7899], ["P", "4e", 0.2461, 0.6253, 0.9947], ["O", "4e", 0.0589, 0.7456, 0.4078], ["O", "4e", 0.2199, 0.0013, 0.3147], ["O", "4e", 0.2284, 0.1606, 0.0014], ["O", "4e", 0.2565, 0.5111, 0.175], ["O", "4e", 0.4434, 0.7391, 0.0739]], "relaxed_in": "r²SCAN+U (U = 2.4 eV on Ni and 1.4 eV on Ti)", "starting_structure": "a calculated one from the Materials Project"}, "values": {"sites": {"Ni": {"Vzz_1e21_V_per_m2": 1.59, "asymmetry": 1.0, "isotope": "61Ni", "quadrupole_coupling_size_MHz": 6.21, "highest_NQR_line_MHz": 3.58}, "Ti": {"Vzz_1e21_V_per_m2": -5.27, "asymmetry": 0.39, "Vzz_axis": "towards a neighbouring O", "isotope": "49Ti", "quadrupole_coupling_size_MHz": 31.4, "highest_NQR_line_MHz": 6.64}, "P": {"Vzz_1e21_V_per_m2": 0.7, "asymmetry": 0.23}, "O1": {"Vzz_1e21_V_per_m2": 9.71, "asymmetry": 0.61, "isotope": "17O", "quadrupole_coupling_size_MHz": 6.01, "highest_NQR_line_MHz": 1.7}, "O2": {"Vzz_1e21_V_per_m2": 9.5, "asymmetry": 0.56, "isotope": "17O", "quadrupole_coupling_size_MHz": 5.88, "highest_NQR_line_MHz": 1.67}, "O3": {"Vzz_1e21_V_per_m2": -2.37, "asymmetry": 0.56, "isotope": "17O", "quadrupole_coupling_size_MHz": 1.46, "highest_NQR_line_MHz": 0.416}, "O4": {"Vzz_1e21_V_per_m2": 9.39, "asymmetry": 0.03, "isotope": "17O", "quadrupole_coupling_size_MHz": 5.81, "highest_NQR_line_MHz": 1.74}, "O5": {"Vzz_1e21_V_per_m2": 9.76, "asymmetry": 0.15, "isotope": "17O", "quadrupole_coupling_size_MHz": 6.04, "highest_NQR_line_MHz": 1.81}}}, "ground_state": {"method": "r²SCAN+U", "program": "our DFT code", "energy_above_hull_meV_per_atom": 0, "magnetic_order": "ferromagnetic", "kind_of_order_is_decided_in_this_method": false}, "notes_on_the_results": {"notes": ["Where the asymmetry is near 1, Vzz's sign and axis say little.", "The remaining notes are on the crystal's structure and ground state.", "The magnetic order is undecided, since the lowest states are too close to rank with confidence."]}, "run_times": {"this_property": ["Our DFT code, r²SCAN+U single point with electric field gradients (30 atoms, 128 k-points, spin-polarised): 30 s on 16 vCPUs (AMD EPYC)."]}}